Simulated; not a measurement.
{"formula": "ZrNiH3", "space_group": "Cmcm", "property": "electric field gradients and quadrupole couplings", "method": {"name": "r²SCAN", "program": "our DFT code", "known_error": "In our tests on 74 crystals, 83 quadrupole couplings of various elements lay typically 10% from the measured ones, and within 25% four times in five, though small ones can be far off."}, "notes": ["The gradients are for atoms at rest. Vzz is the tensor's principal value of largest size. A coupling is the size of eQVzz/h, for the isotope's tabulated quadrupole moment Q (Stone, IAEA, INDC(NDS)-0833, 2021). A site's number counts its element's sites in the structure's order.", "The gradient at Ni is less sure than the known error says. In our repeats of gradients over 0.3 × 10²¹ V/m² that passed our other checks, our DFT code's and VASP's sizes differed by over a quarter at 17 of 48 sites of Ni and 12 of 44 of Ir, against 4% of all others.", "Our tests had no ²H."], "caution": "Some of these results are doubtful; see the notes after them.", "values": {"sites": {"Zr": {"Vzz_1e21_V_per_m2": 3.33, "asymmetry": 0.77, "isotope": "91Zr", "quadrupole_coupling_size_MHz": 14.2, "highest_NQR_line_MHz": 3.89}, "Ni": {"Vzz_1e21_V_per_m2": 2.06, "asymmetry": 0.13, "isotope": "61Ni", "quadrupole_coupling_size_MHz": 8.06, "highest_NQR_line_MHz": 4.04}, "H1": {"Vzz_1e21_V_per_m2": 0.18, "asymmetry": 0.02, "Vzz_axis": "along a (towards a neighbouring Ni)", "isotope": "2H", "quadrupole_coupling_size_MHz": 0.013, "highest_NQR_line_MHz": 0.01}, "H2": {"Vzz_1e21_V_per_m2": 0.09, "asymmetry": 0.2, "Vzz_axis": "towards a neighbouring Ni", "isotope": "2H", "quadrupole_coupling_size_MHz": 0.0065, "highest_NQR_line_MHz": 0.0052}}}, "structure": {"cell": {"a": 3.503, "b": 10.458, "c": 4.3}, "sites": [["Zr", "4c", 0, 0.1386, 0.25], ["Ni", "4c", 0, 0.4306, 0.25], ["H", "4c", 0, 0.9308, 0.25], ["H", "8f", 0, 0.3133, 0.501]], "relaxed_in": "r²SCAN", "starting_structure": "a calculated one from the Materials Project"}, "ground_state": {"method": "r²SCAN", "program": "our DFT code", "energy_above_hull_meV_per_atom": 0, "magnetic_order": "none"}, "notes_on_the_results": {"notes": ["At Zr and Ni, a coarser mesh of k-points may change the gradient by up to a quarter, or by 0.04 × 10²¹ V/m² where it is small."]}, "run_times": {"this_property": ["Our DFT code, r²SCAN single point with electric field gradients, 2 runs (10 atoms): 6 s (2,400 k-points) and 15 s (4,992 k-points) on 16 vCPUs (AMD EPYC)."]}}